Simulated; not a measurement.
{"formula": "LiAc4AuO8", "space_group": "Cmmm", "property": "refractive index and optical absorption", "method": {"name": "r²SCAN by independent particles, moved to HSE06's gap, without excitons, local fields, phonons or spin–orbit coupling", "program": "dft", "known_error": "In our tests on 54 crystals with direct gaps over 1.2 eV, it missed the refractive index measured below the gap by 3% on average, while Abbe numbers were about a quarter too high, and absorption near the edge was often only half the measured."}, "notes": ["If p, d or f levels of Au form a band edge, spin–orbit coupling mixes them, which can brighten a weak or forbidden transition, though not one that parity forbids.", "If this gap lies between the filled and the empty d levels of Au, excitations within that shell can absorb light far below it.", "The onsets share the error of HSE06's gap. In our one test on a compound with trivalent Cu, Ag or Au, the mixed-valent AgO, HSE06's gap was a few tenths of an eV narrower than the measured one, though it often overstates other metals' gaps between d levels.", "Coordinates of k are in the reciprocal axes of the conventional cell.", "The remaining notes are on the crystal's structure and ground state.", "In our tests on compounds of Rh, Ir, Pd, Pt or Au with oxygen or a halogen, the gap in r²SCAN was typically 30 to 50% narrower than HSE06's, which may itself be too wide."], "caution": "Some of these results are doubtful; see the notes after them.", "structure": {"cell": {"a": 5.905, "b": 13.038, "c": 5.906}, "sites": [["Li", "2a", 0, 0, 0], ["Au", "2c", 0.5, 0, 0.5], ["Ac", "4i", 0, 0.3521, 0], ["Ac", "4j", 0, 0.1486, 0.5], ["O", "8m", 0.25, 0.25, 0.249], ["O", "8o", 0.2562, 0, 0.2566]], "relaxed_in": "r²SCAN", "starting_structure": "a guess, made by putting other elements into another crystal's structure, and relaxing or resizing it with learned potentials"}, "values": {"refractive_index_at_long_wavelengths": 2.05, "electronic_permittivity": 4.19, "refractive_index_at_589_nm": 2.09, "refractive_index_at_589_nm_by_polarisation": {"along a": 2.14, "along b": 1.99, "along c": 2.14}, "birefringence_at_long_wavelengths": 0.13, "birefringence_at_589_nm": 0.152, "abbe_number": 29, "onset_of_direct_absorption_at_1_per_μm_eV": 3.62, "onset_above_band_gap_eV": 0.65, "onset_of_direct_absorption_at_10_per_μm_eV": 4.9, "direct_absorption_at_589_nm_per_μm": 0, "efficiency_of_an_ideal_solar_cell_0.5_μm_thick_by_direct_absorption_percent": 1.2}, "ground_state": {"method": "r²SCAN", "program": "dft", "energy_above_hull_meV_per_atom": 0, "magnetic_order": "none"}, "notes_on_the_results": {"notes": ["Every transition is moved up by 1.23 eV, which makes the least direct gap 3.16 eV, as in HSE06. The band gap in HSE06 is 2.97 eV, and without phonons nothing is absorbed between the two.", "The transition across r²SCAN's least direct gap, at the zone-boundary point k = (0.5, 0.5, 0.5), is forbidden or nearly so: its Kane energy 2|p|²/m is under 0.01 eV. The first transition at that point whose mean Kane energy is 1 eV or more lies 2.61 eV higher.", "Direct absorption that is under 1 per μm, but can still matter in a thick piece, begins at the least direct gap of 3.16 eV.", "The polarisations' onsets lie close together: their spread, from where one reaches 1 per μm to where all do, is 0.02 eV.", "Up to 10 eV, the mean ε₂, smoothed by 0.1 eV, has peaks of 2.4 at 5.3 eV, 4.0 at 5.8 eV and 3.4 at 6.9 eV.", "Sunlight (AM1.5G) offers 2.0 mA/cm² above the band gap of 2.97 eV, of which a film 500 nm thick on a mirror, with no reflection at its front, absorbs 0.5 by direct transitions. With only the radiative loss of a perfect absorber with that gap, a film's efficiency would be 1.2%.", "Spin–orbit coupling, which is left out, narrows the least direct gap by 0.08 eV, and may move the onsets by as much.", "In hindsight, the test on AgO probably shows no error of HSE06's."]}, "run_times": {"this_property": ["HSE06 single point with band energies (14 atoms, 48 k-points, bands at 2 k-points): 36 s on 32 vCPUs (Intel Xeon).", "r²SCAN single point with independent-particle optics, 2 runs (14 atoms, 96 k-points): 48 s (1 k-point for the optics, 70 empty bands) and 20 min (95 empty bands, k·p interpolation between the k-points) on 4 vCPUs (Intel Xeon).", "Together these used 1.7 vCPU-hours."]}}